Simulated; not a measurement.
{"step": "HCOOH* → COOH* + H*", "covered_by": "CO*, 12 in the cell, or 8.9 a nm²", "face": "Ru(10-15)", "about": "Part of a network of reactions for the thermal atomic layer deposition of Ru on itself. The slab was cut from the crystal at rev-vdW-DF2's lattice (a = 2.711, c = 4.276 Å), and is 7.2 Å thick, with its lowest 50% of atoms held. It has narrow (0001) terraces, between steps of both close-packed sorts. In rev-vdW-DF2's tests of this slab with Cl, CO and an adatom, a finer k-mesh than the energies' moved an energy of adsorption by up to 0.01 eV (0.6%), a wider cell (where the site was the same) by 0.01 eV (0.6%), and more held layers by 0.13 eV (7.0%), where the percentages are of those energies' mean size.", "method": "Plane-wave PAW DFT in our DFT code. rev-vdW-DF2 made the structures and vibrations, from starts that learned potentials proposed, and r²SCAN+rVV10, optB88-vdW and RPBE are single points on those structures. optB88-vdW is close kin to rev-vdW-DF2, so their agreement shows little. RPBE has no dispersion, so it binds large fragments too weakly, to the slab and to each other. A star marks what is adsorbed. Energies are electronic, with no zero-point energy unless they say so. PET-MAD ran with D3 dispersion. The slab is Ru80, with its lowest 40 atoms held, in a cell of 1.35 nm² by 25 Å, with a dipole correction. Its k-mesh is 2×2 shifted for structures and 3×3 for energies, which are extrapolated from a Gaussian smearing of 0.2 eV. Each energy had a search for lower electronic states. rev-vdW-DF2's also tested for a magnet, and the other methods have spin only where it found one. In a bond or a structure the slab's atoms are marked (s) and the layer's (l), and z is from the slab's highest atom under the layer alone. Atoms count as bonded within 1.22 times the sum of their covalent radii plus 0.1 Å, and hollows of different stacking aren't told apart. Wavenumbers are with the slab held still, so by the reduced mass the stretch of a bond to one of its atoms is too low, by up to about half where that atom is much the lighter. The layer is held still too, so the stretch of a heavy atom's bond to one of its light atoms can be several times too low. The layer's copies are spectators, and whatever the equation names is added to them. Every structure has that same count, which stay whole on the slab but are arranged anew, and its energy is taken against the layer alone, as its own search arranged it, which needn't be the lowest way. What is added can squeeze the spectators into the rest of a small cell, which can cost more than on a wide face at this coverage. Only a metal atom that is added, bare or in a complex, may bond to spectators, and not if one of its ligands is their like. Any other bond to one counts as another species, and so as another step. Whether such a layer would form, or last at a process's temperature, isn't tested here. Each reactant and product is at its lowest found, in a cell of its own with the whole layer.", "the_layer_alone_in_rev-vdW-DF2": {"copies_by_their_bonds": {"C to 2 Ru": 8, "C to 1 Ru": 4}}, "search": "The learned potential PET-MAD began 18 scans and 40 guesses with the bonds half made, tried tops in 112 further arrangements of the spectators, and refined the lowest. A further search put DFT's top on the clean face among the spectators. DFT tried only the lowest few paths, and a lower one may exist. Moves between sites, of the spectators too, are taken to be faster than the step.", "known_errors": ["Against 15 barriers of small molecules on Ru, Rh, Ir and NiAl, derived from measurements (three are those of functionals that match molecular beams, one of them RPBE), the mean absolute error was 0.41 eV (46% of the mean size) in rev-vdW-DF2, 0.50 (55%) in r²SCAN+rVV10, 0.35 (39%) in optB88-vdW and 0.16 (18%) in RPBE. On average rev-vdW-DF2 put the 7 from the gas 0.56 eV (77%) too low, the 5 splittings on the surface 0.29 eV (31%) too low and the 3 recombinations 0.28 eV (22%) too high. In rev-vdW-DF2, 29 differences between them of over 0.2 eV (0.87 on average) were 58% off, and 86% had the right sign. So rev-vdW-DF2 missed our pass mark (0.2 eV and 25%, with differences under 50% off and 85% right in sign). RPBE met it. Trends between faces are barely tested. No measured case had a halogen, a precursor or a large ligand, or was on Mo or a silicide.", "That check is of clean faces. Among spectators only two values were checked, water's binding among O on Ru and CO's barrier to burning among O on Rh (with 0.44 of a layer, against the measured 0.5), and the mean absolute error was 0.18 eV (20% of the mean size) in rev-vdW-DF2, 0.33 (37%) in r²SCAN+rVV10, 0.18 (21%) in optB88-vdW and 0.27 (30%) in RPBE. These are too few for a pass.", "A lower arrangement may exist. A fragment that is no step's reactant has seldom had such a start.", "Of 161 random states and tops on covered faces, a search twice as long from another seed found one lower by over 0.1 eV for 29 (18%), by 1.12 eV at most, and only a higher one for 25. It found one for 1 of the 2 that had none.", "In 14 random cases with no spin in the narrower cells, VASP's r²SCAN+rVV10 gave the saddles' heights over their two ends within 0.008 eV of this program's on average (1.0% of their mean size), and 0.04 eV at worst."], "outcome": "The top is a saddle that was converged on DFT's forces, with a negative curvature along its mode. DFT relaxations from its two sides gave the structures before and after it. Those could stop at 0.05 eV/Å, so either may be a shelf and no true minimum.", "top_above_the_reactants_eV": {"covered": {"rev-vdW-DF2": 0.57, "r²SCAN+rVV10": 0.5, "optB88-vdW": 0.62, "RPBE": 0.62, "range": "0.12 eV, 21% of their mean size (0.12 eV without RPBE)"}, "clean": {"rev-vdW-DF2": 0.19, "r²SCAN+rVV10": 0.24, "optB88-vdW": 0.19, "RPBE": 0.16}}, "top_above_the_free_molecule_eV": {"covered": {"rev-vdW-DF2": -0.35, "r²SCAN+rVV10": -0.75, "optB88-vdW": -0.26, "RPBE": 1.0, "range": "1.75 eV, 297% of their mean size (0.49 eV without RPBE)", "signs": "differ, but only by RPBE's"}, "clean": {"rev-vdW-DF2": -1.11, "r²SCAN+rVV10": -1.36, "optB88-vdW": -1.1, "RPBE": -0.37}}, "top_above_the_products_eV": {"covered": {"rev-vdW-DF2": 0.64, "r²SCAN+rVV10": 0.59, "optB88-vdW": 0.68, "RPBE": 0.72, "range": "0.13 eV, 20% of their mean size (0.09 eV without RPBE)"}, "clean": {"rev-vdW-DF2": 0.73, "r²SCAN+rVV10": 0.79, "optB88-vdW": 0.72, "RPBE": 0.81}}, "reaction_energy_eV": {"covered": {"rev-vdW-DF2": -0.07, "r²SCAN+rVV10": -0.09, "optB88-vdW": -0.07, "RPBE": -0.1, "range": "0.03 eV, of values near zero (0.02 eV without RPBE)", "signs": "agree"}, "clean": {"rev-vdW-DF2": -0.53, "r²SCAN+rVV10": -0.54, "optB88-vdW": -0.53, "RPBE": -0.65}}, "rise_of_the_top_from_the_clean_face_eV": {"rev-vdW-DF2": 0.76, "r²SCAN+rVV10": 0.61, "optB88-vdW": 0.84, "RPBE": 1.37, "range": "0.76 eV, 85% of their mean size (0.23 eV without RPBE)", "signs": "agree"}, "rates": {"about": "By transition-state theory, at kT/h over the highest in free energy of the top and the two sides, with no tunnelling, diffusion or count of equivalent paths. Where two fragments meet, a constant is per site, and is to be multiplied by both coverages. The adsorbate's atoms vibrate harmonically on a rigid slab, with imaginary modes and those under 50 cm⁻¹ raised to that, which understates the entropy of what is loosely bound. They leave out the layer's own vibrations and the entropy of its arrangements.", "°C": [200, 300, 400], "forward": {"rev-vdW-DF2_zero_point_change_to_the_top_eV": -0.15, "rev-vdW-DF2_prefactor_over_the_top_at_300_°C_per_s": "3.9e+12", "log10_rate_constant_per_s": {"rev-vdW-DF2": [8.1, 8.9, 9.5], "r²SCAN+rVV10": [8.8, 9.5, 10.0], "optB88-vdW": [7.6, 8.5, 9.1], "RPBE": [7.5, 8.4, 9.1], "range": [1.3, 1.1, 0.9], "range_without_RPBE": [1.2, 1.0, 0.9]}}, "backward": {"rev-vdW-DF2_zero_point_change_to_the_top_eV": -0.02, "rev-vdW-DF2_prefactor_over_the_top_at_300_°C_per_s": "1.3e+13", "log10_rate_constant_per_s": {"rev-vdW-DF2": [6.4, 7.6, 8.5], "r²SCAN+rVV10": [6.9, 8.0, 8.8], "optB88-vdW": [5.9, 7.2, 8.1], "RPBE": [5.6, 6.9, 7.9], "range": [1.3, 1.1, 0.9], "range_without_RPBE": [1.0, 0.8, 0.7]}}, "from_the_gas": {"about": "Of an ideal gas that is trapped at every collision, and then either leaves or takes this step, on 15 sites a nm². It assumes a free way to where the path begins, which may be a ready hole in the layer, so the real chance may be orders of magnitude lower.", "collisions_per_site_and_s_at_10_Pa": [12000.0, 11000.0, 10000.0], "log10_chance_per_collision_if_the_way_in_is_free": {"rev-vdW-DF2": [-0.3, -0.8, -1.2], "r²SCAN+rVV10": [0.0, 0.0, 0.0], "optB88-vdW": [-1.1, -1.6, -1.9], "RPBE": [-14.5, -12.6, -11.3], "range": [14.5, 12.6, 11.3], "range_without_RPBE": [1.1, 1.6, 1.9]}}}, "in_rev-vdW-DF2": {"apart": {"HCOOH*": "O to 2 Ru", "H*": "H to 3 Ru", "COOH*": "O to 1 Ru; C to 1 Ru"}, "along_the_path": {"before": {"eV_against_the_top_on_the_structures_mesh": -0.01, "parting_C2–H3_Å": 1.25, "bonded": "O to 1 Ru; C to 1 Ru; H to 1 Ru"}, "top": {"eV_against_the_top_on_the_structures_mesh": 0.0, "parting_C2–H3_Å": 1.43, "bonded": "O to 1 Ru; C to 1 Ru; H to 1 Ru"}, "after": {"eV_against_the_top_on_the_structures_mesh": -0.44, "parting_C2–H3_Å": 2.88, "bonded": "O to 1 Ru; C to 1 Ru; H to 3 Ru"}}, "at_the_top": {"bonds_to_the_slab_Å": {"O1–Ru(s)": [2.07], "C2–Ru(s)": [2.06], "H3–Ru(s)": [1.7]}, "own_bonds_Å": {"O1–C2": 1.28, "C2–O4": 1.33, "O4–H5": 0.98}, "bader_charge_e": -0.31, "bader_charges_e": {"O1": -1.07, "C2": 1.25, "H3": -0.02, "O4": -1.06, "H5": 0.59}, "work_function_eV": {"the_layer_alone": 6.73, "with_it": 6.25}, "wavenumbers_cm-1": "356i 83 88 204 267 364 561 634 729 802 1084 1284 1352 1765 3510", "to_the_nearest_spectators_Å": ["H3–C(l) 2.51", "H3–C(l) 2.58", "O4–O(l) 2.78"], "structure_Å": "O1 0.00 0.00 1.74; C2 -0.38 1.21 1.55; H3 0.68 2.16 1.47; O4 -1.29 1.71 2.39; H5 -1.56 1.00 3.03; Ru(s) 0.49 -0.49 -0.21; Ru(s) 0.20 2.19 -0.16; C(l) 2.96 1.25 0.97; C(l) -0.19 4.57 1.75; O(l) -3.57 3.27 2.17"}}, "notes": ["On the clean face, the saddle's mode hardly changes the reacting C–H distance, so it's mainly another motion, such as a turn, a slide or an approach to the slab.", "In RPBE the reactant lies above the free molecule at this structure, so barriers and rates from that state mean little there."], "doubts": ["The barrier to getting through the layer from the gas has no estimate here, and may be what limits this step.", "Some of these results are doubtful; see the notes after them."], "notes_on_the_results": {"doubts": ["In rev-vdW-DF2 1 of 5 starts of HCOOH* on the clean face didn't stay as they were. The lowest of those became COOH* + H*, 0.36 eV below the given state, which may be short-lived."]}, "run_times": ["a search for a fragment's layers with the learned potential PET-MAD (136 atoms): 5,752 s on 16 vCPUs (AMD EPYC).", "anneals by molecular dynamics, and relaxations with a learned potential, and not DFT (104 atoms): 30 s on one shared H100.", "relaxations with a learned potential, and not DFT (104 atoms): 5 s on one shared H100.", "rev-vdW-DF2 relaxation of a slab in our DFT code, 5 runs (104 atoms): 330 to 638 s each on 16 vCPUs (AMD EPYC, Intel Xeon).", "rev-vdW-DF2 single point on a slab in our DFT code, with a search for lower electronic states, 3 runs (104 to 109 atoms): 109 to 637 s each on 16 vCPUs (AMD EPYC, Intel Xeon).", "a search for a fragment's poses with the learned potential PET-MAD (85 atoms): 499 s on 16 vCPUs (AMD EPYC).", "a search for a step's saddles with the learned potential PET-MAD, 3 runs (85 to 109 atoms): 2,050 to 3,167 s each on 16 vCPUs (AMD EPYC, Intel Xeon).", "a search for a fragment's poses among spectators with the learned potential PET-MAD (109 atoms): 737 s on 16 vCPUs (Intel Xeon).", "rev-vdW-DF2 search for a saddle and its ends in our DFT code, with the learned potential PET-MAD choosing the steps, 3 runs (109 atoms): 1,156 to 3,896 s each on 16 vCPUs (AMD EPYC, Intel Xeon).", "r²SCAN+rVV10 single point on a slab in our DFT code, with a search for lower electronic states, 2 runs (104 to 109 atoms): 351 to 496 s each on 16 vCPUs (AMD EPYC, Intel Xeon).", "optB88-vdW single point on a slab in our DFT code, with a search for lower electronic states, 2 runs (104 to 109 atoms): 145 to 184 s each on 16 vCPUs (AMD EPYC, Intel Xeon).", "RPBE single point on a slab in our DFT code, with a search for lower electronic states, 2 runs (104 to 109 atoms): 69 to 165 s each on 16 vCPUs (AMD EPYC, Intel Xeon).", "rev-vdW-DF2 force constants of an adsorbate by finite differences in our DFT code (109 atoms): 2,070 s on 16 vCPUs (Intel Xeon)."]}